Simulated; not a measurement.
{"material": "amorphous SiO₂/largely crystalline HfO₂ with an oxide layer of 75% P and 25% Pr", "family": "dipole layers between amorphous silica and largely crystalline hafnia", "design": {"dopant": "P", "codopant": "Pr", "share": 25}, "added_cations_1e14_per_cm2": {"P": 5.44, "Pr": 1.81}, "method": "Learned potentials made this structure. NEP89 quenched the two films, and PET-MAD relaxed them, and then, with every mass set to 25 u, melted the middle of the stack at 5000 K, held it at 3200 K for 4.5 ps, cooled it to 1400 K in 9 ps and then to 100 K, and relaxed it. r²SCAN in our DFT code at 500 eV (PAW, Γ point, dipole correction) then relaxed it for up to 12 steps, towards 0.12 eV/Å. Atoms tagged 0 stayed where the potentials put them, and those tagged 2 moved as one body. The undoped stacks' and crystalline oxides' values were calculated beforehand in our DFT code, with the same PAW files. A threshold shift is the vacuum step of a blank, which is the same stack with a layer of HfO₂, less this stack's. The learned potential is poor for open 4f shells, so it melted La in place of Pr, and only the DFT relaxation tells the two apart. There Pr is trivalent, with its 4f electrons held in the core, so their levels are left out of the gap. In trials with P alone, no chain of bonds joined the silica to the hafnia in 3 of 16 cells. The shift of such a cell is that of two separate faces with the oxide between them, and not of a bonded gate stack.", "check_against_measurements": "This method missed its check: for six elements, differences between mean shifts were 0.32 V off, where 0.25 was allowed and predicting no change gives 0.44. That supports a large change's direction, and not its size. The other quantities are unchecked. No measured shift was compared for P. No measured shift was compared for Pr.", "limits": "There is no silicon channel, gate metal or fixed charge, and the layer was put at the interface by hand. The potentials have no explicit long-range electrostatics. PET-MAD's energies favour large dipoles more than r²SCAN's do, so it probably exaggerates differences between layers. The slab's free faces can set its gap. The melt's height is fixed by an assumed volume for each oxide, which the added thickness mostly repeats.", "note": "This is one small glass. Its step scatters from glass to glass by 0.6 to 1.2 V, depending on the layer, so only the mean of many is a prediction. A state's shares are as our DFT code divides it among the atoms, and another division would give other shares.", "caution": "Some of these results are doubtful; see the notes after them.", "zero_of_the_shifts": "The blank only adds HfO₂ to HfO₂, which should shift nothing, yet its vacuum step lies 0.26 ± 0.05 V from that of the stack with no layer, for an unknown cause. So the zero of these shifts is unsure by about that much, and those from the blank were mostly more negative than the measured ones.", "threshold_shift_of_all_cells_V": {"mean": -0.481, "standard_error": 0.098, "cells": 127, "mean_from_the_stack_with_no_layer": -0.208}, "r2SCAN": {"vacuum_step_hafnia_less_silica_eV": -0.825, "slab_gap_eV": 4.044, "highest_filled_state_shares": {"O": 0.95, "Si": 0.0, "Hf": 0.01, "P": 0.04, "Pr": 0.0}, "lowest_empty_state_shares": {"O": 0.39, "Si": 0.0, "Hf": 0.61, "P": 0.0, "Pr": 0.0}, "threshold_shift_V": -0.725, "largest_force_left_eV_per_angstrom": 0.385, "dopants": {"P": {"effective_coordination_number": 3.87, "oxygen_bond_angstrom": 1.539, "share_of_its_oxygens_on_Si": 0.17, "share_of_its_oxygens_on_Hf": 0.58}, "Pr": {"effective_coordination_number": 6.46, "oxygen_bond_angstrom": 2.48, "share_of_its_oxygens_on_Si": 0.38, "share_of_its_oxygens_on_Hf": 0.23}}, "Si_O_Si_bridges": 45, "oxygens_on_one_Si": 6, "O_O_bonds": 0}, "structure_from_the_learned_potentials": {"cell_angstrom": [10.5, 10.5, 30.0], "elements": "O O Si O O O O O O O Si O O O Si Si O O Si Si O O Si Si O O Si O Si Si O Si Si Si Si Si O Si Si O Si O Si O O O O O Si O O O O O O Si O O O O O O O Si O O Si O O O O O Hf O O Hf O O O O O Hf Hf Hf O Hf O O O O Hf O O O Hf O O Hf Hf O O O O O O O Hf O O O Hf Hf Hf O O O O O O O O Hf O O O Hf Hf Hf O Hf O Hf O O Hf O O O O Hf Hf Hf O O O P O O Pr O P O O O O O P P O P Pr P O O O O O O O O", "tags": "01011101001011010000100101111100011100000000010100001111011111011111100021121221221111222221221111221121121221112112212122112112122221121122122111111111111111111111111111", "positions_angstrom": [[8.918, 8.432, 8.296], [3.627, 10.409, 12.501], [9.775, 1.052, 7.063], [7.884, 10.145, 10.015], [9.507, 8.392, 11.06], [5.592, 0.627, 10.941], [4.837, 8.443, 7.894], [9.449, 7.523, 13.706], [6.283, 1.078, 8.51], [0.777, 1.049, 6.475], [6.45, 7.781, 11.656], [5.702, 6.305, 5.466], [0.619, 0.513, 11.131], [4.83, 6.377, 9.84], [7.134, 6.383, 6.338], [0.251, 0.722, 12.729], [3.78, 4.45, 5.211], [2.109, 9.531, 5.351], [1.842, 8.138, 6.192], [5.511, 2.351, 7.865], [7.421, 8.598, 12.674], [2.535, 3.349, 7.165], [4.111, 5.93, 5.862], [7.996, 3.77, 10.316], [6.579, 3.515, 7.642], [3.847, 7.407, 13.809], [0.521, 1.424, 9.797], [4.156, 4.411, 11.54], [9.046, 8.676, 12.616], [8.446, 8.645, 9.82], [4.159, 5.885, 7.486], [8.142, 3.76, 7.364], [2.794, 3.078, 8.734], [10.319, 3.436, 11.73], [2.58, 4.745, 11.277], [0.003, 6.736, 14.573], [8.94, 2.442, 6.763], [2.239, 0.499, 6.049], [9.228, 8.556, 6.706], [8.087, 7.658, 5.936], [5.133, 6.892, 8.329], [8.111, 5.044, 6.339], [3.501, 2.99, 5.9], [4.367, 2.756, 8.933], [4.866, 2.257, 6.39], [10.488, 2.863, 10.257], [2.849, 6.98, 5.543], [6.544, 4.431, 10.417], [3.508, 9.333, 8.224], [3.264, 0.193, 7.33], [6.653, 6.576, 7.881], [2.259, 8.384, 7.761], [7.225, 7.651, 10.224], [1.323, 4.024, 12.12], [10.09, 2.275, 12.84], [4.387, 10.038, 11.17], [0.204, 7.961, 6.249], [2.356, 4.345, 9.714], [7.721, 2.176, 10.5], [6.043, 6.288, 12.139], [5.118, 8.624, 11.5], [9.662, 10.08, 13.076], [8.663, 4.085, 8.875], [6.873, 0.886, 10.012], [3.546, 9.778, 9.777], [8.981, 4.336, 11.529], [5.379, 5.349, 10.991], [1.977, 1.753, 9.192], [10.145, 5.087, 14.755], [9.102, 10.183, 6.454], [2.8, 1.732, 5.118], [9.939, 0.973, 8.683], [10.336, 8.066, 24.455], [5.091, 10.147, 21.032], [6.234, 2.247, 19.904], [6.835, 2.819, 24.458], [5.041, 3.482, 16.687], [1.588, 4.112, 24.83], [3.335, 1.343, 23.068], [1.408, 0.85, 13.808], [10.334, 9.318, 22.872], [3.335, 2.817, 24.456], [5.301, 0.659, 19.194], [10.396, 9.617, 20.718], [1.344, 2.875, 19.9], [8.395, 6.494, 19.192], [8.586, 1.673, 24.882], [3.335, 6.594, 23.07], [6.836, 6.593, 23.07], [8.584, 9.362, 24.83], [8.586, 5.481, 23.357], [8.601, 2.765, 21.085], [10.336, 6.596, 23.066], [1.584, 1.671, 24.88], [0.8, 2.108, 18.202], [5.271, 5.1, 21.149], [3.229, 9.312, 16.437], [10.386, 4.043, 20.619], [3.336, 8.068, 24.457], [5.085, 1.671, 24.881], [4.748, 1.144, 17.338], [3.166, 5.392, 18.798], [10.335, 1.345, 23.069], [7.702, 2.05, 17.545], [6.583, 7.306, 20.084], [5.086, 6.921, 24.882], [4.884, 6.107, 19.391], [6.834, 9.317, 22.873], [10.334, 4.068, 22.875], [8.952, 8.212, 20.162], [7.087, 9.044, 20.778], [8.42, 1.531, 19.521], [6.837, 8.066, 24.457], [1.635, 0.09, 21.236], [3.896, 1.836, 15.088], [5.081, 4.112, 24.83], [8.582, 4.113, 24.832], [6.998, 10.244, 19.12], [6.836, 1.344, 23.07], [6.824, 4.892, 18.849], [8.588, 6.921, 24.882], [5.085, 0.231, 23.357], [8.546, 0.026, 21.242], [8.468, 5.339, 21.036], [3.335, 4.068, 22.872], [6.901, 3.982, 20.821], [6.958, 4.118, 16.836], [1.584, 0.232, 23.355], [3.697, 7.388, 20.337], [5.085, 5.482, 23.358], [5.085, 9.362, 24.83], [8.584, 0.232, 23.357], [6.835, 4.066, 22.874], [0.028, 6.774, 16.253], [3.082, 9.178, 20.852], [1.583, 9.362, 24.828], [3.55, 9.92, 18.934], [1.406, 5.347, 21.228], [3.336, 9.316, 22.873], [10.336, 2.817, 24.458], [1.752, 6.483, 19.612], [1.584, 5.482, 23.358], [1.584, 6.921, 24.882], [7.69, 7.465, 17.524], [5.221, 7.136, 17.664], [4.085, 2.28, 16.535], [8.871, 5.082, 17.106], [9.604, 3.075, 18.873], [4.454, 9.668, 14.509], [1.612, 0.253, 17.672], [8.474, 1.77, 16.13], [8.031, 0.522, 15.497], [2.675, 2.624, 17.064], [2.498, 6.266, 11.939], [1.292, 8.14, 20.795], [2.804, 5.058, 14.161], [2.498, 9.526, 17.731], [2.766, 6.426, 13.526], [7.964, 3.096, 15.427], [6.393, 7.284, 16.672], [1.627, 2.903, 14.714], [10.195, 5.212, 16.392], [10.342, 5.792, 19.23], [6.144, 8.375, 15.674], [1.808, 8.277, 18.26], [1.43, 7.15, 13.989], [10.017, 1.925, 16.38], [10.134, 0.531, 19.235], [6.536, 5.873, 15.993], [0.785, 4.295, 16.85]]}, "structure_after_r2SCAN": {"cell_angstrom": [10.5, 10.5, 30.0], "elements": "O O Si O O O O O O O Si O O O Si Si O O Si Si O O Si Si O O Si O Si Si O Si Si Si Si Si O Si Si O Si O Si O O O O O Si O O O O O O Si O O O O O O O Si O O Si O O O O O Hf O O Hf O O O O O Hf Hf Hf O Hf O O O O Hf O O O Hf O O Hf Hf O O O O O O O Hf O O O Hf Hf Hf O O O O O O O O Hf O O O Hf Hf Hf O Hf O Hf O O Hf O O O O Hf Hf Hf O O O P O O Pr O P O O O O O P P O P Pr P O O O O O O O O", "tags": "01011101001011010000100101111100011100000000010100001111011111011111100021121221221111222221221111221121121221112112212122112112122221121122122111111111111111111111111111", "positions_angstrom": [[8.918, 8.432, 8.296], [3.438, 10.73, 12.302], [9.775, 1.052, 7.063], [7.981, 10.266, 9.968], [9.342, 8.365, 11.048], [5.622, 0.578, 10.927], [4.837, 8.443, 7.894], [9.086, 7.678, 13.685], [6.283, 1.078, 8.51], [0.777, 1.049, 6.475], [6.254, 7.967, 11.628], [5.702, 6.305, 5.466], [0.61, 0.538, 11.134], [4.782, 6.404, 9.834], [7.134, 6.383, 6.338], [0.223, 0.745, 12.724], [3.78, 4.45, 5.211], [2.109, 9.531, 5.351], [1.842, 8.138, 6.192], [5.511, 2.351, 7.865], [7.231, 8.867, 12.546], [2.535, 3.349, 7.165], [4.111, 5.93, 5.862], [7.973, 3.829, 10.319], [6.579, 3.515, 7.642], [3.447, 7.694, 13.768], [0.523, 1.428, 9.789], [4.156, 4.48, 11.571], [8.841, 8.818, 12.552], [8.348, 8.71, 9.784], [4.159, 5.885, 7.486], [8.142, 3.76, 7.364], [2.794, 3.078, 8.734], [10.326, 3.479, 11.667], [2.589, 4.793, 11.248], [-0.241, 6.919, 14.386], [8.94, 2.442, 6.763], [2.239, 0.499, 6.049], [9.228, 8.556, 6.706], [8.087, 7.658, 5.936], [5.133, 6.892, 8.329], [8.111, 5.044, 6.339], [3.501, 2.99, 5.9], [4.367, 2.756, 8.933], [4.866, 2.257, 6.39], [10.492, 2.878, 10.217], [2.849, 6.98, 5.543], [6.562, 4.562, 10.436], [3.508, 9.333, 8.224], [3.264, 0.193, 7.33], [6.653, 6.576, 7.881], [2.259, 8.384, 7.761], [6.972, 7.908, 10.142], [1.316, 4.077, 12.078], [10.117, 2.334, 12.804], [4.297, 10.15, 11.128], [0.204, 7.961, 6.249], [2.375, 4.358, 9.696], [7.656, 2.252, 10.52], [5.988, 6.444, 12.127], [4.843, 8.69, 11.588], [9.553, 10.172, 13.001], [8.663, 4.085, 8.875], [6.882, 0.926, 10.013], [3.505, 9.832, 9.737], [8.998, 4.384, 11.498], [5.366, 5.438, 11.016], [1.978, 1.757, 9.185], [9.952, 5.281, 14.635], [9.102, 10.183, 6.454], [2.8, 1.732, 5.118], [9.939, 0.973, 8.683], [9.904, 8.594, 24.128], [4.671, 10.66, 20.713], [5.808, 2.778, 19.557], [6.404, 3.346, 24.13], [4.769, 3.895, 16.367], [1.157, 4.639, 24.502], [2.904, 1.87, 22.741], [1.323, 0.824, 13.866], [9.903, 9.845, 22.544], [2.904, 3.344, 24.128], [4.881, 1.188, 18.906], [10.02, 10.051, 20.355], [0.934, 3.371, 19.709], [7.968, 7.001, 18.864], [8.155, 2.2, 24.554], [2.904, 7.121, 22.742], [6.405, 7.12, 22.742], [8.153, 9.889, 24.502], [8.155, 6.008, 23.03], [8.156, 3.263, 20.779], [9.905, 7.123, 22.738], [1.153, 2.198, 24.552], [0.422, 2.666, 17.996], [4.845, 5.628, 20.803], [2.595, 9.497, 16.396], [9.938, 4.55, 20.342], [2.904, 8.594, 24.129], [4.654, 2.198, 24.554], [4.474, 1.51, 16.959], [2.679, 5.945, 18.513], [9.904, 1.872, 22.742], [7.394, 2.524, 17.208], [6.16, 7.827, 19.73], [4.655, 7.448, 24.554], [4.438, 6.618, 19.046], [6.403, 9.844, 22.546], [9.903, 4.595, 22.548], [8.53, 8.708, 19.821], [6.676, 9.556, 20.452], [8.026, 2.012, 19.213], [6.406, 8.593, 24.129], [1.185, 0.612, 20.899], [3.537, 2.262, 14.811], [4.65, 4.639, 24.503], [8.151, 4.64, 24.504], [6.572, 10.768, 18.816], [6.404, 1.871, 22.742], [6.445, 5.389, 18.515], [8.157, 7.448, 24.554], [4.654, 0.758, 23.029], [8.162, 0.514, 20.902], [8.046, 5.851, 20.716], [2.904, 4.594, 22.544], [6.474, 4.497, 20.488], [6.638, 4.62, 16.482], [1.153, 0.759, 23.027], [3.296, 7.989, 19.899], [4.654, 6.009, 23.03], [4.654, 9.888, 24.502], [8.153, 0.76, 23.029], [6.404, 4.593, 22.546], [-0.111, 7.05, 16.047], [2.63, 9.717, 20.544], [1.152, 9.889, 24.5], [3.015, 10.631, 18.661], [0.991, 5.822, 20.929], [2.904, 9.843, 22.545], [9.904, 3.344, 24.13], [1.309, 7.025, 19.42], [1.153, 6.009, 23.03], [1.153, 7.448, 24.554], [7.291, 7.945, 17.166], [4.831, 7.523, 17.276], [3.808, 2.706, 16.248], [8.562, 5.515, 16.838], [9.2, 3.599, 18.604], [3.772, 10.027, 14.434], [1.157, 0.89, 17.169], [8.155, 2.266, 15.796], [7.818, 0.993, 15.161], [2.448, 3.081, 16.862], [2.467, 6.339, 11.816], [0.924, 8.569, 20.789], [2.49, 5.311, 14.146], [1.917, 10.152, 17.56], [2.494, 6.617, 13.402], [7.587, 3.561, 15.08], [6.005, 7.746, 16.302], [1.28, 3.11, 14.615], [9.946, 5.529, 16.256], [9.938, 6.327, 18.938], [5.698, 8.866, 15.351], [1.045, 9.19, 18.419], [1.056, 7.286, 13.556], [9.691, 2.516, 16.045], [9.75, 1.052, 18.919], [6.22, 6.356, 15.603], [0.515, 4.655, 16.817]]}, "notes_on_the_results": {"known_limit": "Where our DFT code holds a lanthanide's 4f shell in the core, it uses pslibrary's PAW files with an added f projector. That projector was set by agreement with VASP, so a repeat in VASP isn't wholly independent. "}, "run_times": ["melt and quench of 2 cells with the learned potential PET-MAD, 64 runs (170 atoms): 2,153 to 7,219 s each on 4 vCPUs (AMD EPYC, Intel Xeon).", "r²SCAN relaxation in our DFT code, 128 runs (170 atoms): 154 to 1,458 s each on 16 vCPUs (AMD EPYC, Intel Xeon).", "HSE06 single point in our DFT code, 4 runs (170 atoms): 589 to 889 s each on 16 vCPUs (AMD EPYC, Intel Xeon)."]}